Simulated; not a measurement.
{"material": "CuAu(101) on TiSi₂(010) (C49 structure)", "family": "metal films on silicides and a germanide", "design": {"metal": "CuAu(101)", "substrate": "C49-TiSi2(010)"}, "interface": "CuAu(101) on TiSi₂(010) (C49 structure)", "metal_structure": "L1₀", "model": "A clean film on a clean face, at 0 K. It is strained to a common cell with at least six of its atoms to a layer, and never to a smaller one or a multiple of that, even where the two lattices match, so it usually meets the face at many different sites. The work of adhesion is the work to part them, or twice the metal's surface energy if that is less. The contact angle follows from it by the Young–Dupré equation.", "method": "r²SCAN+rVV10 with PAW at 450 eV, in the DFT code. The learned potential PET-MAD searched for the face's reconstruction and the film's placing, and DFT relaxed the lowest that it found, with the ceramic's lower half held and the film's outer layers rigid. There is no dipole correction. Each material's crystal and surface energy, and an insulator's band edges, were calculated once beforehand, and aren't among this design's timed runs.", "check_against_measurements": {"summary": "No measurement of wetting was found for these crystals, so the values are unchecked. On insulating oxides and halides, the same method's changes were 0.73 J/m² off, against 0.84 for predicting none.", "properties": {}}, "warnings": ["The film is perfectly ordered, and none of its elements is let gather at a face. Its contact angle is only formal."], "work_of_adhesion_J_per_m2": 2.81, "work_to_part_J_per_m2": 2.95, "work_to_part_before_sides_relax_J_per_m2": 3.23, "work_to_part_by_PET_MAD_J_per_m2": 2.44, "given_back_as_sides_relax_J_per_m2": {"film": 0.21, "ceramic": 0.07}, "contact_angle_degrees": 0, "metal_surface_energy_J_per_m2": 1.41, "ceramic_surface_energy_mean_of_both_faces_J_per_m2": 2.02, "first_layer_above_highest_ceramic_atom_angstrom": 1.77, "first_layer_to_nearest_ceramic_atom": {"Au–Si": {"least_angstrom": 2.52, "mean_angstrom": 2.58, "film_atoms": 5, "film_atoms_near_the_least": 5, "near_means_within_angstrom": 0.35}, "Au–Ti": {"least_angstrom": 2.95, "mean_angstrom": 3.04, "film_atoms": 5, "film_atoms_near_the_least": 5, "near_means_within_angstrom": 0.35}, "Cu–Si": {"least_angstrom": 2.37, "mean_angstrom": 2.41, "film_atoms": 5, "film_atoms_near_the_least": 5, "near_means_within_angstrom": 0.35}, "Cu–Ti": {"least_angstrom": 2.77, "mean_angstrom": 2.86, "film_atoms": 5, "film_atoms_near_the_least": 5, "near_means_within_angstrom": 0.35}}, "in_the_top_angstrom_of_a_cell_of_the_bare_face": "1 Si and 1 Ti", "area_angstrom2": 62.7, "film_principal_strains": [0.0405, -0.0659], "angle_as_laid_between_film_shortest_in_plane_bond_and_face_shortest_repeat_degrees": 45.3, "k_mesh": [5, 2, 1], "crystals": ["TiSi₂ is indexed in Cmcm, with a = 3.521 Å, b = 13.469 Å, c = 3.562 Å, as DFT relaxed it. It started from the Materials Project's entry mp-1077503, which PET-MAD relaxed first.", "CuAu is indexed in P4/mmm, with a = 2.845 Å, c = 3.533 Å, as DFT relaxed it. It started from the Crystallography Open Database's entry 9004223, which PET-MAD relaxed first."], "structure_relaxed_by_PET_MAD": {"cell_angstrom": [[3.521, 3.562, 0.0], [-10.564, 7.125, 0.0], [0.0, 0.0, 31.487]], "elements": ["Si", "Si", "Si", "Si", "Si", "Ti", "Ti", "Ti", "Ti", "Ti", "Si", "Si", "Si", "Si", "Si", "Si", "Si", "Si", "Si", "Si", "Ti", "Ti", "Ti", "Ti", "Ti", "Si", "Si", "Si", "Si", "Si", "Si", "Si", "Si", "Si", "Si", "Ti", "Ti", "Ti", "Ti", "Ti", "Si", "Si", "Si", "Si", "Si", "Si", "Si", "Si", "Si", "Si", "Ti", "Ti", "Ti", "Ti", "Ti", "Si", "Si", "Si", "Si", "Si", "Cu", "Cu", "Cu", "Cu", "Cu", "Au", "Au", "Au", "Au", "Au", "Cu", "Cu", "Cu", "Cu", "Cu", "Au", "Au", "Au", "Au", "Au", "Cu", "Cu", "Cu", "Cu", "Cu", "Au", "Au", "Au", "Au", "Au", "Cu", "Cu", "Cu", "Cu", "Cu", "Au", "Au", "Au", "Au", "Au"], "positions_angstrom": [[-7.048, 8.01, 5.5], [-3.527, 4.448, 5.5], [-3.527, 8.01, 5.5], [-0.005, 0.886, 5.5], [-0.005, 4.448, 5.5], [-8.808, 6.23, 5.985], [-1.765, 6.23, 5.985], [-5.286, 6.23, 5.985], [1.756, 2.667, 5.985], [-1.765, 2.667, 5.985], [-5.285, 8.013, 7.952], [-1.764, 4.451, 7.952], [-5.285, 4.451, 7.952], [-8.806, 8.013, 7.952], [1.758, 4.451, 7.952], [-7.046, 9.795, 7.958], [-3.524, 6.232, 7.958], [-7.046, 6.232, 7.958], [-0.003, 2.67, 7.958], [-3.524, 2.67, 7.958], [-7.044, 8.015, 9.954], [-3.522, 4.452, 9.954], [-3.522, 8.015, 9.954], [-0.001, 0.89, 9.954], [-0.001, 4.452, 9.954], [-8.804, 6.234, 10.545], [-1.761, 6.234, 10.545], [-5.282, 6.234, 10.545], [1.761, 2.672, 10.545], [-1.761, 2.672, 10.545], [-5.283, 8.017, 12.13], [-1.76, 4.448, 12.134], [-5.279, 4.452, 12.128], [-8.803, 8.017, 12.133], [1.758, 4.449, 12.135], [-7.042, 9.802, 12.746], [-3.516, 6.235, 12.73], [-7.043, 6.238, 12.737], [-0.003, 2.664, 12.745], [-3.521, 2.664, 12.735], [-7.041, 8.022, 14.724], [-3.518, 4.448, 14.708], [-3.518, 8.016, 14.705], [-0.002, 0.894, 14.748], [-0.008, 4.451, 14.731], [-8.802, 6.244, 14.746], [-1.764, 6.234, 14.739], [-5.281, 6.237, 14.724], [1.758, 2.676, 14.755], [-1.767, 2.662, 14.752], [-5.272, 8.022, 16.689], [-1.78, 4.443, 16.699], [-5.253, 4.471, 16.685], [-8.79, 8.032, 16.727], [1.721, 4.417, 16.732], [-7.014, 9.803, 17.378], [-3.502, 6.26, 17.286], [-7.026, 6.232, 17.234], [-0.064, 2.637, 17.435], [-3.541, 2.663, 17.411], [-1.818, 6.527, 19.018], [-8.91, 13.049, 19.121], [-4.252, 7.268, 19.297], [-3.419, 11.486, 18.986], [-6.949, 11.604, 19.078], [-2.46, 9.04, 19.404], [0.18, 8.095, 19.285], [-5.218, 9.722, 19.27], [-8.709, 9.834, 19.274], [-10.929, 11.523, 19.299], [-1.16, 8.554, 21.605], [-8.833, 14.976, 21.536], [-3.955, 9.214, 21.587], [-6.916, 9.952, 21.397], [-9.616, 10.725, 21.582], [-2.886, 6.715, 21.501], [-10.619, 13.232, 21.489], [-2.258, 11.075, 21.489], [-5.066, 11.637, 21.505], [-7.814, 12.459, 21.464], [-1.583, 6.111, 23.77], [-9.33, 12.523, 23.77], [-0.879, 10.386, 23.77], [-3.696, 11.098, 23.77], [-6.513, 11.81, 23.77], [-2.64, 8.604, 23.771], [0.177, 7.892, 23.771], [-5.457, 9.317, 23.771], [-8.274, 10.029, 23.771], [-7.57, 14.304, 23.771], [-1.306, 7.792, 25.986], [-9.053, 14.205, 25.986], [-4.123, 8.505, 25.986], [-6.94, 9.218, 25.986], [-6.236, 13.492, 25.986], [0.454, 9.574, 25.987], [-10.814, 12.424, 25.987], [-2.363, 10.286, 25.987], [-5.18, 10.999, 25.987], [-7.997, 11.711, 25.987]]}, "structure_relaxed_by_DFT": {"cell_angstrom": [[3.521, 3.562, 0.0], [-10.564, 7.125, 0.0], [0.0, 0.0, 31.487]], "elements": ["Si", "Si", "Si", "Si", "Si", "Ti", "Ti", "Ti", "Ti", "Ti", "Si", "Si", "Si", "Si", "Si", "Si", "Si", "Si", "Si", "Si", "Ti", "Ti", "Ti", "Ti", "Ti", "Si", "Si", "Si", "Si", "Si", "Si", "Si", "Si", "Si", "Si", "Ti", "Ti", "Ti", "Ti", "Ti", "Si", "Si", "Si", "Si", "Si", "Si", "Si", "Si", "Si", "Si", "Ti", "Ti", "Ti", "Ti", "Ti", "Si", "Si", "Si", "Si", "Si", "Cu", "Cu", "Cu", "Cu", "Cu", "Au", "Au", "Au", "Au", "Au", "Cu", "Cu", "Cu", "Cu", "Cu", "Au", "Au", "Au", "Au", "Au", "Cu", "Cu", "Cu", "Cu", "Cu", "Au", "Au", "Au", "Au", "Au", "Cu", "Cu", "Cu", "Cu", "Cu", "Au", "Au", "Au", "Au", "Au"], "positions_angstrom": [[-7.048, 8.01, 5.5], [-3.527, 4.448, 5.5], [-3.527, 8.01, 5.5], [-0.005, 0.886, 5.5], [-0.005, 4.448, 5.5], [-8.808, 6.23, 5.985], [-1.765, 6.23, 5.985], [-5.286, 6.23, 5.985], [1.756, 2.667, 5.985], [-1.765, 2.667, 5.985], [-5.285, 8.013, 7.952], [-1.764, 4.451, 7.952], [-5.285, 4.451, 7.952], [-8.806, 8.013, 7.952], [1.758, 4.451, 7.952], [-7.046, 9.795, 7.958], [-3.524, 6.232, 7.958], [-7.046, 6.232, 7.958], [-0.003, 2.67, 7.958], [-3.524, 2.67, 7.958], [-7.044, 8.015, 9.954], [-3.522, 4.452, 9.954], [-3.522, 8.015, 9.954], [-0.001, 0.89, 9.954], [-0.001, 4.452, 9.954], [-8.804, 6.234, 10.545], [-1.761, 6.234, 10.545], [-5.282, 6.234, 10.545], [1.761, 2.672, 10.545], [-1.761, 2.672, 10.545], [-5.282, 8.017, 12.136], [-1.76, 4.449, 12.137], [-5.283, 4.451, 12.135], [-8.81, 8.017, 12.138], [1.758, 4.451, 12.142], [-7.047, 9.796, 12.716], [-3.52, 6.229, 12.699], [-7.046, 6.24, 12.699], [-0.004, 2.669, 12.721], [-3.522, 2.666, 12.714], [-7.044, 8.017, 14.723], [-3.522, 4.446, 14.714], [-3.525, 8.014, 14.698], [-0.002, 0.89, 14.748], [-0.005, 4.448, 14.743], [-8.801, 6.241, 14.725], [-1.767, 6.228, 14.73], [-5.282, 6.232, 14.711], [1.757, 2.672, 14.749], [-1.766, 2.662, 14.752], [-5.27, 8.03, 16.652], [-1.78, 4.447, 16.691], [-5.278, 4.471, 16.65], [-8.792, 8.024, 16.697], [1.736, 4.41, 16.711], [-7.0, 9.795, 17.394], [-3.521, 6.244, 17.256], [-7.034, 6.244, 17.253], [-0.053, 2.633, 17.426], [-3.545, 2.669, 17.382], [-1.833, 6.524, 18.975], [-8.908, 13.056, 19.092], [-4.261, 7.288, 19.253], [-3.393, 11.492, 19.005], [-6.965, 11.6, 19.086], [-2.444, 9.032, 19.406], [0.179, 8.082, 19.284], [-5.21, 9.75, 19.287], [-8.727, 9.828, 19.246], [-10.929, 11.535, 19.283], [-1.12, 8.616, 21.592], [-8.853, 15.017, 21.499], [-3.943, 9.262, 21.569], [-6.954, 9.997, 21.357], [-9.593, 10.754, 21.538], [-2.863, 6.781, 21.455], [-10.622, 13.252, 21.463], [-2.245, 11.113, 21.45], [-5.074, 11.653, 21.477], [-7.817, 12.517, 21.435], [-1.584, 6.099, 23.715], [-9.331, 12.512, 23.715], [-0.88, 10.374, 23.715], [-3.697, 11.087, 23.715], [-6.514, 11.799, 23.715], [-2.64, 8.593, 23.715], [0.177, 7.88, 23.715], [-5.458, 9.305, 23.715], [-8.275, 10.018, 23.715], [-7.57, 14.293, 23.715], [-1.307, 7.781, 25.931], [-9.054, 14.193, 25.931], [-4.124, 8.494, 25.931], [-6.941, 9.206, 25.931], [-6.237, 13.481, 25.931], [0.454, 9.562, 25.931], [-10.815, 12.412, 25.931], [-2.364, 10.275, 25.931], [-5.181, 10.987, 25.931], [-7.998, 11.7, 25.931]]}, "work_of_adhesion_is_capped": "The calculated work to part is larger than the metal's own work of cohesion, so the work of adhesion is the latter. The work to part is the interface's, and a margin of under about 0.1 J/m² doesn't settle which would break first.", "notes_on_the_results": {"warnings": ["The ceramic's top, from which the height is taken, is at its highest Si, and 0.24 Å above the bare face's. Of the atoms in its outer 1 Å, 3 of 5 Si have risen by 0.20 to 0.24 Å. The rest have kept their heights within 0.1 Å."]}, "run_times": ["search of a film's placings with PET-MAD (100 atoms): 72 s on 16 vCPUs (Intel Xeon).", "r²SCAN+rVV10 relaxation of a slab, 5 runs (40 to 100 atoms): 20 to 340 s each on 16 vCPUs (AMD EPYC, Intel Xeon)."]}